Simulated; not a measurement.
{"material": "amorphous Zr₅₅Si₃₆Hf₉ oxide", "family": "amorphous high-κ oxides", "design": {"base": "Zr", "second": "Hf", "second_percent": 9, "third": "Si", "third_percent": 36, "fourth": null, "fourth_percent": 0, "nitrogen": 0}, "nominal_atomic_percent": {"Hf": 3.0, "O": 66.67, "Si": 12.0, "Zr": 18.33}, "method": "One cell of this glass, which learned potentials quenched from the melt and DFT then relaxed. One cell's values scatter about the glass's. Springs kept the hot anions from pairing. So fast a quench leaves more disorder than a real glass has, and the composition may really crystallise or unmix. VASP then calculated the cells in r²SCAN+rVV10 at one k-point, without spin. A cell counts as relaxed if no force is over 0.15 eV/Å. A learned potential proposes how the ions follow a strain or a field, and directions in which it slides are pinned. That can leave one cell's modulus a fifth too high. The moduli are Voigt's averages, an upper bound. Neighbours are counted within 1.32 times the cation's usual distance to its three nearest anions, and their means are over the cations. The mean bond length averages each kind of bond's median. The formation energy is from the elements' crystals and molecules, whose runs had their own cutoff and k-meshes, with no correction. The electrons' responses are plain r²SCAN's. The spectrum is of independent electrons on a finer mesh, with the empty bands raised by HSE06's shift. Tauc's line is fitted where α is 30,000 to 200,000 per cm, and no gap is given where it ends well below the cells' lowest transitions. The index is at 633 nm, from ε∞ in a finite field, with that spectrum's dispersion.", "check_against_measurements": {"summary": "Against measurements on dense films and bulk glasses of oxides and oxynitrides, this method's mean error, and its root-mean-square error in a change, were: density 1% low and 5% (45 cases); Young's modulus 18% low and 21% (29 cases); index 1% high and 3% (34 cases); dielectric constant κ 3% low and 37% (76 cases); Tauc gap 13% low and 23% (31 cases, and 1 with no value). Over amorphous materials of all sorts, they were 1% high and 2% for 50 bond lengths, and 1% high and 13% for 53 coordination numbers. No formation energy or thermal conductivity was compared.", "properties": {"density": {"bar": "met", "least_change_taken_as_resolved": "12%"}, "Young's modulus": {"bar": "missed, with an error in a change of 21% (23% among films), against a bar of 11% and 64% for predicting no change", "least_change_taken_as_resolved": "26%"}, "refractive index": {"bar": "missed, with an error in a change of 4.1% among films, against a bar of 3.5% and 19% for predicting no change", "least_change_taken_as_resolved": "7%"}, "dielectric constant κ": {"bar": "missed, with an error in a change of 37% (45% among films), against a bar of 15% and 90% for predicting no change", "least_change_taken_as_resolved": "57%"}, "Tauc gap": {"bar": "missed, with an error in a change of 23%, against a bar of 9% and 39% for predicting no change", "least_change_taken_as_resolved": "26%"}, "mean bond length": {"bar": "missed, with an error in a change of 2.7% among films, against a bar of 2% and 22% for predicting no change", "least_change_taken_as_resolved": "4%"}, "mean coordination number": {"bar": "missed, with an error in a change of 13% (15% among films), against a bar of 10% and 69% for predicting no change", "least_change_taken_as_resolved": "17%"}}}, "known_limit": "In the comparison with measurements, five of nine films with much La or Zr had a calculated κ of 1.6 to 1.8 times the measured one, though two of LaLuO₃ had a third too little. So a rise in κ that comes from adding either may not be real.", "atoms_in_the_cell": {"Hf": 3, "O": 66, "Si": 12, "Zr": 18}, "density_g_per_cm3": 4.447, "youngs_modulus_gpa": 93.009, "mean_coordination": 5.242, "mean_bond_length_angstrom": 1.974, "formation_energy_ev_per_atom": -3.36, "static_dielectric_constant": 12.562, "refractive_index": 1.894, "tauc_gap_ev": 5.577, "bulk_modulus_gpa": 70.128, "shear_modulus_gpa": 36.362, "electronic_dielectric_constant": 3.493, "hse06_gap_between_levels_at_gamma_ev": 5.638, "failures": [], "structure_from_the_learned_potential": {"cubic_cell_side_angstrom": 11.03, "positions_angstrom": {"Hf": [[10.439, 7.207, 5.132], [9.202, 0.416, 10.336], [6.497, 0.194, 1.989]], "O": [[9.675, 7.626, 9.802], [2.367, 10.486, 8.438], [4.841, 8.24, 0.873], [7.853, 0.586, 0.696], [1.448, 9.321, 2.115], [8.637, 7.687, 4.017], [7.498, 3.439, 10.649], [2.771, 6.19, 2.196], [5.479, 10.329, 4.093], [4.545, 3.91, 7.968], [10.919, 10.496, 7.586], [7.88, 4.242, 7.516], [10.965, 1.923, 4.847], [10.673, 9.173, 4.316], [8.422, 4.887, 2.719], [2.461, 5.635, 8.378], [2.796, 6.816, 10.426], [0.802, 5.839, 6.438], [6.97, 9.964, 6.396], [10.973, 5.934, 3.56], [5.01, 0.595, 0.558], [4.425, 8.557, 5.851], [8.829, 0.764, 6.193], [7.461, 7.594, 8.085], [9.774, 2.668, 2.302], [7.953, 5.754, 10.0], [4.346, 3.097, 10.578], [9.757, 8.107, 6.74], [1.187, 8.105, 8.326], [3.931, 3.416, 4.084], [1.131, 3.807, 3.423], [10.846, 1.345, 0.255], [2.455, 0.259, 4.576], [9.386, 8.374, 1.379], [2.373, 3.175, 6.065], [2.637, 1.106, 10.912], [2.689, 9.577, 10.953], [5.979, 1.811, 3.18], [9.002, 5.524, 5.319], [10.218, 10.933, 2.163], [1.601, 7.423, 4.679], [5.613, 4.22, 2.087], [3.53, 8.762, 3.335], [1.839, 9.171, 6.269], [5.713, 2.136, 5.897], [4.246, 7.224, 8.046], [2.249, 3.034, 8.864], [3.495, 5.685, 5.494], [6.81, 6.58, 1.561], [3.691, 2.359, 1.985], [10.814, 4.874, 9.15], [4.375, 1.356, 8.709], [5.073, 5.642, 10.022], [10.755, 9.871, 10.677], [7.925, 0.077, 3.573], [10.446, 2.954, 7.139], [8.666, 3.084, 5.206], [8.499, 10.121, 9.048], [0.604, 7.425, 0.321], [9.115, 1.947, 9.184], [5.822, 7.571, 3.945], [7.16, 8.191, 10.598], [1.202, 1.292, 2.358], [5.351, 9.656, 8.896], [6.986, 9.244, 1.981], [6.527, 4.841, 5.276]], "Si": [[4.922, 3.005, 2.855], [1.239, 9.662, 7.691], [10.662, 1.449, 1.895], [9.8, 2.047, 5.953], [3.798, 6.24, 9.276], [3.927, 1.831, 0.5], [7.974, 4.427, 5.949], [10.322, 8.366, 0.119], [3.854, 2.842, 8.98], [8.036, 7.305, 9.571], [6.427, 8.064, 1.003], [4.862, 8.814, 4.279]], "Zr": [[6.398, 4.849, 0.28], [3.875, 10.692, 9.642], [9.023, 9.864, 7.218], [2.05, 5.552, 3.833], [1.279, 10.797, 0.725], [6.732, 0.59, 5.171], [8.87, 3.874, 9.206], [9.084, 9.485, 3.012], [2.896, 7.974, 1.274], [1.71, 9.524, 4.168], [1.15, 3.976, 7.504], [2.552, 7.119, 6.583], [7.305, 6.25, 3.641], [4.649, 3.848, 5.996], [1.952, 2.128, 4.264], [0.839, 6.574, 9.53], [9.989, 4.156, 3.606], [5.816, 8.573, 7.435]]}}, "structure_relaxed_by_dft": {"cubic_cell_side_angstrom": 11.006, "positions_angstrom": {"Hf": [[10.425, 7.189, 5.107], [9.173, 0.424, 10.298], [6.477, 0.206, 1.994]], "O": [[9.655, 7.601, 9.775], [2.371, 10.504, 8.395], [4.794, 8.303, 0.785], [7.835, 0.587, 0.691], [1.436, 9.307, 2.104], [8.605, 7.635, 4.01], [7.499, 3.411, 10.632], [2.786, 6.165, 2.196], [5.477, 10.321, 4.073], [4.558, 3.923, 7.976], [10.847, 10.485, 7.66], [7.877, 4.218, 7.454], [0.031, 1.611, 4.96], [10.649, 9.132, 4.293], [8.461, 4.99, 2.557], [2.437, 5.641, 8.35], [2.769, 6.793, 10.408], [0.811, 5.822, 6.387], [6.949, 9.924, 6.368], [0.001, 5.979, 3.498], [4.992, 0.599, 0.585], [4.351, 8.575, 5.824], [8.774, 0.747, 6.218], [7.456, 7.594, 8.035], [9.702, 2.591, 2.457], [7.913, 5.736, 9.956], [4.375, 3.115, 10.582], [9.768, 8.07, 6.73], [1.204, 8.107, 8.328], [3.917, 3.453, 4.087], [1.07, 3.769, 3.555], [10.776, 1.378, 0.294], [2.595, 0.22, 4.498], [9.337, 8.328, 1.374], [2.422, 3.141, 6.095], [2.62, 1.127, 10.912], [2.626, 9.563, 10.904], [5.968, 1.817, 3.198], [9.042, 5.455, 5.246], [10.207, 10.865, 2.153], [1.65, 7.414, 4.659], [5.662, 4.238, 2.143], [3.541, 8.738, 3.283], [1.752, 9.182, 6.251], [5.729, 2.169, 5.893], [4.218, 7.227, 8.029], [2.258, 3.062, 8.888], [3.508, 5.69, 5.509], [6.689, 6.587, 1.533], [3.693, 2.395, 1.991], [10.78, 4.848, 9.108], [4.38, 1.362, 8.738], [5.053, 5.639, 9.999], [10.706, 9.86, 10.657], [7.919, 0.076, 3.567], [10.449, 2.954, 7.073], [8.718, 3.029, 5.137], [8.439, 10.082, 9.045], [0.604, 7.427, 0.328], [9.107, 1.937, 9.107], [5.831, 7.574, 3.99], [7.141, 8.178, 10.551], [1.185, 1.296, 2.384], [5.34, 9.633, 8.86], [6.944, 9.23, 1.963], [6.56, 4.794, 5.189]], "Si": [[4.92, 3.024, 2.875], [1.21, 9.667, 7.702], [10.605, 1.426, 1.942], [9.814, 1.972, 5.939], [3.776, 6.231, 9.254], [3.918, 1.844, 0.514], [7.997, 4.364, 5.884], [10.285, 8.352, 0.123], [3.863, 2.856, 8.987], [8.014, 7.29, 9.529], [6.369, 8.079, 0.957], [4.844, 8.817, 4.261]], "Zr": [[6.375, 4.816, 0.273], [3.866, 10.657, 9.638], [8.971, 9.808, 7.22], [2.077, 5.519, 3.849], [1.253, 10.797, 0.736], [6.732, 0.604, 5.168], [8.852, 3.86, 9.169], [9.045, 9.438, 3.018], [2.865, 7.957, 1.262], [1.72, 9.497, 4.146], [1.164, 3.964, 7.487], [2.537, 7.145, 6.575], [7.24, 6.217, 3.568], [4.643, 3.862, 5.996], [1.937, 2.055, 4.315], [0.818, 6.555, 9.515], [9.952, 4.243, 3.543], [5.78, 8.549, 7.39]]}}, "run_times": ["melt and quench on the learned potential PET-MAD-S 1.6 (with VASP's single points, to correct its pressure), 6 runs (99 to 102 atoms): 4,852 to 8,356 s each on 4 vCPUs (AMD EPYC).", "r²SCAN+rVV10 relaxation in VASP, 6 runs (99 to 102 atoms): 338 to 713 s each on 16 vCPUs (AMD EPYC).", "r²SCAN response to a field in VASP, 4 runs (99 to 102 atoms): 1,049 to 5,145 s each on 16 vCPUs (AMD EPYC, Intel Xeon).", "r²SCAN+rVV10 force constants in VASP, 4 runs (99 to 102 atoms): 638 to 890 s each on 16 vCPUs (AMD EPYC).", "r²SCAN+rVV10 elastic constants in VASP, 6 runs (99 to 102 atoms): 701 to 1,259 s each on 16 vCPUs (AMD EPYC, Intel Xeon).", "HSE06 levels in VASP, 4 runs (99 to 102 atoms): 192 to 506 s each on 16 vCPUs (AMD EPYC).", "r²SCAN optical spectrum in VASP, 4 runs (99 to 102 atoms): 708 to 1,269 s each on 16 vCPUs (AMD EPYC)."]}